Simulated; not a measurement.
{"formula": "Cu8GeS6", "space_group": "Pmn2_1", "property": "elastic stiffness", "method": {"name": "r²SCAN, from the stresses under strains of about 1% with the atoms relaxed, at 0 K", "program": "dft", "known_error": "In our tests of r²SCAN on semiconductors and insulators without moments, the bulk modulus was typically 6% from the measured one (167 crystals), and the shear modulus 4%, mostly too high (57)."}, "notes": ["The constants are the independent ones, in Voigt's notation, with x along a and y in the plane of a and b.", "The first three moduli are a polycrystal's, as Hill's means of Reuss's and Voigt's bounds, and they give the sound speeds and the Debye temperature. The hydrostatic bulk modulus is a single crystal's, in the limit of zero pressure. The minimum conductivity is Cahill's estimate of what vibrations alone would carry in the same solid fully disordered, at high temperature, and isn't the crystal's.", "An elastically stable crystal can still have unstable vibrations.", "The remaining notes are on the crystal's structure and ground state.", "r²SCAN puts Cu's and Ag's filled d levels too high, so such a compound's gap is typically 0.6 to 1.1 eV too narrow, and can close."], "values": {"bulk_modulus_GPa": 69.8, "shear_modulus_GPa": 24.3, "young_modulus_GPa": 65.3, "poisson_ratio": 0.34, "elastically_stable": true, "elastic_constants_GPa": {"C11": 123, "C12": 57.0, "C13": 68.6, "C22": 87.7, "C23": 51.2, "C33": 82.8, "C44": 28.7, "C55": 33.0, "C66": 26.3}, "density_g_per_cm3": 5.4, "hydrostatic_bulk_modulus_GPa": 67.7, "bulk_modulus_bounds_GPa": [67.7, 71.9], "shear_modulus_bounds_GPa": [23.2, 25.4], "universal_anisotropy_index": 0.52, "bulk_over_shear_modulus": 2.87, "young_moduli_along_x_y_z_GPa": [62.0, 52.8, 38.3], "linear_compressibilities_along_x_y_z_per_TPa": [1.17, 6.51, 7.09], "longitudinal_sound_speed_km_per_s": 4.35, "transverse_sound_speed_km_per_s": 2.12, "mean_sound_speed_km_per_s": 2.38, "debye_temperature_K": 282, "minimum_lattice_thermal_conductivity_W_per_m_K": 0.76}, "measured": ["Measured: density 5.358 g/cm³ (α, orthorhombic, from X-ray cell).", "Measured: density 5.28 g/cm³ (theoretical density from X-ray cell)."], "structure": {"cell": {"a": 7.007, "b": 6.947, "c": 9.765}, "sites": [["Cu", "2a", 0, 0.1096, 0], ["Cu", "2a", 0, 0.1993, 0.4339], ["Cu", "4b", 0.208, 0.6239, 0.8316], ["Cu", "4b", 0.2348, 0.665, 0.1076], ["Cu", "4b", 0.205, 0.0188, 0.2298], ["Ge", "2a", 0, 0.7482, 0.4828], ["S", "2a", 0, 0.2784, 0.2153], ["S", "2a", 0, 0.512, 0.6352], ["S", "2a", 0, 0.7776, 0.9808], ["S", "2a", 0, 1.0043, 0.6155], ["S", "4b", 0.2396, 0.258, 0.8597]], "relaxed_in": "r²SCAN", "starting_structure": "a measured one from the Crystallography Open Database"}, "ground_state": {"method": "r²SCAN", "program": "dft", "energy_above_hull_meV_per_atom": 71, "magnetic_order": "none"}, "run_times": {"this_property": ["r²SCAN relaxation in a fixed cell for the elastic constants, 7 runs (30 atoms, 120 k-points): from 46 s (2 steps) to 2.9 min (6 steps) on 16 vCPUs (AMD EPYC), summing to 16 min.", "r²SCAN single point for the elastic constants (30 atoms, 120 k-points): 28 s on 16 vCPUs (AMD EPYC).", "Together these used 4.4 vCPU-hours."]}}